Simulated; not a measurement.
{"formula": "Ca2Ni3CuSn4", "space_group": "P-4m2", "property": "optical response and colour of a metal", "method": {"name": "r²SCAN", "program": "dft", "known_error": "In our tests on 21 metals, its reflectance near 633 nm missed the measured one by 4 percentage points in the median, but by 19 to 28 in copper, TiN and AuAl₂, and in an earlier test by 38 in VN."}, "notes": ["The spectrum is that of independent particles, without local fields or spin–orbit coupling. The free electrons' damping isn't calculated, but taken as 0.1 eV. The transitions between bands are smeared by 0.1 eV, and their lifetimes, which would smooth peaks and dips, are left out.", "A reflectance is a flat surface's at normal incidence, and the colour is that of its mirror reflection in daylight. They and ε are means over polarisations. The film is free-standing and has that mean ε, and the sunlight is AM1.5G. The sphere is far smaller than the wavelength, and a value for a range is a mean over photon energy.", "The lowest plasmon is taken as the first energy at which ε₁ rises through zero with an ε₂ under 2, or under 5 if that zero is sharp. The strongest peak of energy loss can lie far higher. Over 8 eV ε₁ often grazes zero, so the plasmon can be many eV wide, and another zero could have counted. Its energy hasn't been tested against measurement."], "structure": {"cell": {"a": 4.404, "c": 10.28}, "sites": [["Ca", "2g", 0, 0.5, 0.2425], ["Ni", "1a", 0, 0, 0], ["Ni", "2g", 0, 0.5, 0.6278], ["Cu", "1b", 0.5, 0.5, 0], ["Sn", "1c", 0.5, 0.5, 0.5], ["Sn", "1d", 0, 0, 0.5], ["Sn", "2g", 0, 0.5, 0.8714]], "relaxed_in": "r²SCAN", "starting_structure": "a calculated one from the Alexandria database"}, "values": {"unscreened_plasma_energy_of_free_electrons_eV": 4.91, "least_unscreened_plasma_energy_over_polarisations_eV": 4.12, "polarisation_of_plasmon_and_onset": "across c", "lowest_plasmon_eV": 13.81, "interband_onset_eV": null, "reflectance_percent": {"450 nm": 39, "550 nm": 49, "633 nm": 58, "650 nm": 60}, "permittivity_at_633_nm": {"ε1": -6.0, "ε2": 10}, "interband_ε2": {"0.5 eV": 75, "0.75 eV": 35, "1 eV": 26, "1.25 eV": 16, "1.5 eV": 15, "2 eV": 9.6, "3 eV": 8.1, "5 eV": 6.5}, "plasmonic_quality_−ε1/ε2_at_633_nm": 0.59, "colour_CIELAB": {"L*": 76, "a*": 3, "b*": 11, "C*": 12}, "sunlight_absorbed_by_an_opaque_piece_percent": 38, "daylight_through_a_10_nm_film_percent": 42, "width_of_hyperbolic_range_eV": 0.0, "absorption_of_a_small_sphere_in_water_um2_per_um3": {"400 to 700 nm": 27, "700 to 1350 nm": 6.1}, "mean_interband_ε2_from_800_to_2500_nm": 29}, "ground_state": {"method": "r²SCAN", "program": "dft", "energy_above_hull_meV_per_atom": 31, "magnetic_order": "none"}, "notes_on_the_results": {"notes": ["The free electrons' plasma energy is 4.91 eV (5.3 across c and 4.1 along c). The plasmon is given for light polarised across c, where the crystal conducts best. That polarisation's ε₁ first rises through zero at 2.67 eV, but with an ε₂ of 9.5 that is too damped to count as a plasmon. The lowest zero that is sharp, or has little loss, is the plasmon at 13.81 eV.", "Up to 8 eV, the mean ε₂ of the transitions between bands has a local peak of 11 at 3.9 eV. For light polarised across c, the ε₂ of the transitions between bands is already over 1 at 0.3 eV, the lowest energy that is looked at, so no onset is given. A clear window, in which it stays under 1 just above the plasmon, is looked for only where the plasmon lies under 5 eV.", "At 633 nm, depending on the polarisation, it reflects 55% across c and 64% along c, a contrast of 9 points.", "The absorption of a small sphere of it in water has no strong, clear peak between 0.5 and 5 eV, but rises to 74 μm² per μm³ by 5 eV. The sphere's plasmon needs ε₁ near −3.5 and a small ε₂.", "From 5.26 eV to 5.53 eV, ε₁ is negative for one polarisation and positive for another, and that is the widest of several such stretches. But to count as hyperbolic it has to be larger in size than ε₂ in both, and no such range is 0.05 eV wide. Within that stretch it comes nearest at 5.40 eV, where ε is −1.8 + 7.4i across c and 0.37 + 5.9i along c."]}, "run_times": {"this_property": ["r²SCAN single point with independent-particle optics (10 atoms, 294 k-points, 147-point k-mesh for the optics, 161 bands, k·p interpolation between the k-points): 1.7 min on 4 vCPUs (AMD EPYC)."]}}